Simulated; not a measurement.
{"formula": "SrCu2Si", "space_group": "R-3m", "property": "Bader charges", "method": {"name": "r²SCAN, with Bader's analysis of the density", "program": "our DFT code", "known_error": "In our tests on over 100 crystals, our DFT code's and VASP's mean charges of an element differed by 0.01 e in the median, and by about 0.3 e at most, in perchlorates, where our DFT code's match a calculation with all the electrons."}, "notes": ["A Bader charge is not an oxidation state: in a salt it's usually smaller, and in an alloy it also counts how the atoms share the space.", "Our own script averages the atoms' charges, and gives any maximum of the density on a bond between two like atoms of a non-metal or metalloid to those atoms.", "Electrons between the atoms, as in an electride, count as an atom's unless the density has a maximum there."], "structure": {"cell": {"a": 4.131, "c": 15.863}, "sites": [["Sr", "3a", 0, 0, 0], ["Cu", "6c", 0, 0, 0.1894], ["Si", "3b", 0, 0, 0.5]], "relaxed_in": "r²SCAN", "starting_structure": "a calculated one from the Alexandria database"}, "values": {"mean_charges_e": {"Sr": 1.34, "Cu": -0.42, "Si": -0.51}, "mean_basin_volumes_Å3": {"Sr": 20.6, "Cu": 17.4, "Si": 22.8}}, "ground_state": {"method": "r²SCAN", "program": "our DFT code", "energy_above_hull_meV_per_atom": 6, "magnetic_order": "none"}, "run_times": {"this_property": ["Our DFT code, r²SCAN single point with Bader charges (4 atoms, 2,560 k-points): 16 s on 4 vCPUs (AMD EPYC)."]}}